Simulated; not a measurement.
{"formula": "FeSn3Se", "space_group": "Pm-3m", "property": "Mössbauer parameters", "of": {"nucleus": "119Sn"}, "method": {"name": "r²SCAN", "program": "dft", "known_error": "In our tests its isomer shifts missed 27 measured ones by 0.12 mm/s on average, and its splittings were typically a quarter off, and too large for tin(II)."}, "notes": ["The parameters are for atoms at rest. Velocities are for the γ ray of 23.87 keV. The splitting has the sign of eQVzz, for the excited level's tabulated quadrupole moment Q of −132 mb (Stone, IAEA, INDC(NDS)-0833, 2021).", "The isomer shift is against CaSnO₃ or SnO₂, from the density at the nucleus by a straight line that is fitted to the measured shifts of 27 sites. How well it ranks similar crystals hasn't been tested.", "Spin–orbit coupling is left out, which can move the gradients at and beside Sn. In our tests it moved some heavy elements' by next to nothing, and Bi's in Bi₂Se₃ by over half.", "The remaining notes are on the crystal's structure and ground state.", "r²SCAN puts the magnetic metals Cr, Fe and Co too low in energy beside many of their compounds, so this crystal's energy above the hull may be too high."], "structure": {"cell": {"a": 4.885}, "sites": [["Fe", "1a", 0, 0, 0], ["Sn", "3d", 0.5, 0, 0], ["Se", "1b", 0.5, 0.5, 0.5]], "relaxed_in": "r²SCAN", "starting_structure": "a calculated one from the Alexandria database"}, "values": {"sites": {"Sn": {"isomer_shift_mm_per_s": 2.67, "quadrupole_splitting_mm_per_s": 4.91, "Vzz_1e21_V_per_m2": -59.3, "asymmetry": 0, "Vzz_axis": "along ⟨100⟩ (towards a neighbouring Fe)"}}}, "ground_state": {"method": "r²SCAN", "program": "dft", "energy_above_hull_meV_per_atom": 220, "magnetic_order": "none"}, "notes_on_the_results": {"notes": ["By Löwdin's projections, Sn's valence shell holds 1.60 s and 2.21 p electrons, of which the p orbital along the axis of Vzz holds 1.07 electrons, and the two across it 0.57 each on average. These counts move charge from anions to cations, so they compare only between sites with like neighbours, and to about 0.03 electron. In our tests such counts followed large changes of a gradient, but not always those of about 10%. In a few test crystals an s electron was worth about +3.6 mm/s of shift, and a p electron −0.4.", "The remaining notes are on the crystal's structure and ground state.", "At its size, the gap in r²SCAN is typically 20 to 40% too narrow, by our tests, and can be under half the real one."]}, "run_times": {"this_property": ["r²SCAN single point with electric field gradients (5 atoms, 500 k-points): 6 s on 4 vCPUs (Intel Xeon).", "r²SCAN single point (5 atoms, 500 k-points): 7 s on 4 vCPUs (Intel Xeon).", "Together these used 52 vCPU-seconds."]}}